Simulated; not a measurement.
{"formula": "BaTiO3", "space_group": "P4mm", "property": "a dopant's or impurity's charge states, levels and formation energy", "of": {"defect": "interstitial Mn"}, "series": ["Guests between the atoms in BaTiO3 (P4mm)", "Mn between the atoms in different crystals"], "results": {"r²SCAN": {"method": {"name": "r²SCAN supercell at one k-point, searched from several starting structures in PBEsol, corrected for its size, and set against HSE06's band edges, with the energies of the states that are stable or nearly so from a larger supercell of 130 atoms", "program": "VASP 6.6.1 for the supercells and the alignment of the band edges, and our DFT code for the host's permittivities, gap in HSE06 and competing phases, with our own scripts for the search, the relaxations and the size correction", "known_error": "As it's run here, against 10 measured levels of interstitials (all in Si or Ge), this method was 0.08 eV off on average, or 7% of the gap (18% at worst), where guessing mid-gap is 27% off. Any that it didn't find in the gap (2) count as at its edge. That passed our mark. The tests of the method as it's run here weren't blind: the calculation, and our rules for which values count, were refined after results on those cases had been seen, though nothing was fitted to them. Formation energies were checked only for 8 interstitial 3d metals in Si, and were 0.43 eV (16%) from measured ones on average, and mostly too low.", "formation_energies": "They are VASP's, all lowered by 0.54 eV, which is our DFT code's difference from it on single points at a charge of +3, each with its own elements. That is because VASP's PAW files here are lighter. The codes' difference can change with the guest's valence and bonds, so at another charge most of that shift may not apply."}, "values": {"host_band_gap_in_HSE06_eV": 3.31, "stable_charges": [3, 2, 1], "further_charges_may_be_stable": true, "transition_levels": [{"charges": "+3/+2", "above_valence_band_eV": 2.76, "below_conduction_band_eV": 0.54}, {"charges": "+2/+1", "above_valence_band_eV": null, "below_conduction_band_eV": null}], "formation_energy_with_fermi_level_at_valence_band_top_eV": {"+3": -5.53, "+2": -2.77, "+1": null}, "formation_energy_with_fermi_level_in_mid_gap_eV": -0.57, "growth_for_these_energies": {"favours_the_defect": "most", "chemical_potentials_from_elements_at_0_K_eV": {"Mn": 0.0}, "in_equilibrium_with": ["elemental Mn"]}, "unpaired_electrons": {"+3": 4, "+2": 3}, "capture_of_a_carrier": {"charge_before": 2, "captures": "hole", "zero_phonon_line_eV": 2.76, "relaxation_energy_eV": 0.43, "mean_phonon_energy_meV": 72, "huang_rhys_factor": 6.0, "classical_barrier_to_nonradiative_capture_eV": 3.15, "emission_peak_if_radiative_eV": 2.33, "emission_width_at_300_K_eV": 0.44}}, "bader_charges": {"method": "Bader's partition of r²SCAN's density in our DFT code, on VASP's structures and spins, in units of e. They are usually much smaller than formal charges.", "by_the_cell's_charge": {"+3": {"guest": 1.61, "nearest_neighbours": [{"element": "O", "count": 4, "mean_charge": -1.26, "in_the_perfect_crystal": -1.3}]}, "+2": {"guest": 1.28, "nearest_neighbours": [{"element": "O", "count": 4, "mean_charge": -1.29, "in_the_perfect_crystal": -1.3}]}}}, "second_code": {"method": "Our DFT code repeated the stable states in r²SCAN as single points on VASP's structures and spins, with its own PAW files and its own energies of the elements. It then searched each for a lower electronic state, with the spin free and the atoms held. The structures, the band edges, any change in a larger supercell and any hydrogen-like estimate are taken from the first calculation, so those aren't checked.", "levels_above_valence_band": {"(+3/+2)": {"VASP_eV": 2.76, "dft_eV": 2.81, "difference_as_percent_of_the_gap": 1.5}}, "formation_energy_from_the_elements_in_mid_gap": {"dft_eV": -0.57}, "search_by_charge": {"+3": "It found no state more than 0.05 eV lower.", "+2": "It found no state more than 0.05 eV lower."}}}, "HSE06": {"method": {"name": "HSE06 supercell at one k-point, with the atoms relaxed from where r²SCAN left them after a search in PBEsol, and also from where the other hybrid did, and corrected for its size, with r²SCAN's changes of energy in a larger supercell of 130 atoms", "program": "Our DFT code, after the semilocal runs in VASP 6.6.1, with our own scripts for the search, the relaxations and the size correction", "known_error": "As it's run here, against 9 measured levels of interstitials (all in Si or Ge), this method was 0.13 eV off on average, or 12% of the gap (28% at worst), where guessing mid-gap is 26% off. Any that it didn't find in the gap (2) count as at its edge. That missed our pass mark, since it lacked over a fifth of the levels. It gave no value for 1 more. The tests of the method as it's run here weren't blind: the calculation, and our rules for which values count, were refined after results on those cases had been seen, though nothing was fitted to them."}, "values": {"host_band_gap_eV": 3.35, "stable_charges": null, "transition_levels": [{"charges": "+3/+2", "above_valence_band_eV": 2.78, "below_conduction_band_eV": 0.57}, {"charges": "+2/+1", "above_valence_band_eV": null, "below_conduction_band_eV": null}, {"charges": "+1/0", "above_valence_band_eV": null, "below_conduction_band_eV": null}], "capture_of_a_carrier": {"charge_before": 2, "captures": "hole", "zero_phonon_line_eV": 2.78, "relaxation_energy_eV": 0.54, "mean_phonon_energy_meV": 74, "huang_rhys_factor": 7.3, "classical_barrier_to_nonradiative_capture_eV": 2.33, "emission_peak_if_radiative_eV": 2.24, "emission_width_at_300_K_eV": 0.5}}, "second_code": {"method": "For a random sample, VASP repeated this study in HSE06 with its own PAW files, from the same structures of r²SCAN's, which it relaxed. It shares the host's gap, the step from the supercell's k-point to the valence-band top, the permittivity and r²SCAN's changes in a larger supercell. It tried only the spins that r²SCAN had, and made no search for a lower state.", "levels_above_valence_band": {"(+3/+2)": {"dft_eV": 2.78, "VASP_eV": 2.73, "difference_as_percent_of_the_gap": -1.6}}}}, "DD-RSH-CAM": {"method": {"name": "DD-RSH-CAM supercell at one k-point, with the atoms relaxed from where r²SCAN left them after a search in PBEsol, and also from where the other hybrid did, and corrected for its size, with r²SCAN's changes of energy in a larger supercell of 130 atoms", "program": "Our DFT code, after the semilocal runs in VASP 6.6.1, with our own scripts for the search, the relaxations and the size correction", "known_error": "As it's run here, against 9 measured levels of interstitials (all in Si or Ge), this method was 0.23 eV off on average, or 20% of the gap (54% at worst), and mostly too high, where guessing mid-gap is 26% off. Any that it didn't find in the gap (2) count as at its edge. That missed our pass mark, since it lacked over a fifth of the levels. It gave no value for 1 more. The tests of the method as it's run here weren't blind: the calculation, and our rules for which values count, were refined after results on those cases had been seen, though nothing was fitted to them."}, "values": {"host_band_gap_eV": 4.31, "stable_charges": [3, 2, 1, 0], "further_charges_may_be_stable": true, "transition_levels": [{"charges": "+3/+2", "above_valence_band_eV": 3.13, "below_conduction_band_eV": 1.18}, {"charges": "+2/+1", "above_valence_band_eV": 3.66, "below_conduction_band_eV": 0.66}, {"charges": "+1/0", "above_valence_band_eV": null, "below_conduction_band_eV": null}], "capture_of_a_carrier": {"charge_before": 2, "captures": "hole", "zero_phonon_line_eV": 3.13, "relaxation_energy_eV": 1.48, "mean_phonon_energy_meV": 68, "huang_rhys_factor": 21.6, "classical_barrier_to_nonradiative_capture_eV": 0.46, "emission_peak_if_radiative_eV": 1.65, "emission_width_at_300_K_eV": 0.8}}, "second_code": {"method": "For a random sample, VASP repeated this study in DD-RSH-CAM with its own PAW files, from the same structures of r²SCAN's, which it relaxed. It shares the host's gap, the step from the supercell's k-point to the valence-band top, the permittivity and r²SCAN's changes in a larger supercell. It tried only the spins that r²SCAN had, and made no search for a lower state.", "levels_above_valence_band": {"(+3/+2)": {"dft_eV": 3.13, "VASP_eV": 3.67, "difference_as_percent_of_the_gap": 12.5}, "(+2/+1)": {"dft_eV": 3.66, "VASP_eV": 3.8, "difference_as_percent_of_the_gap": 3.2}}, "differences": "At a charge of +2 the state has 5 unpaired electrons in our DFT code, but 3 unpaired electrons in VASP. At a charge of +1 the state has 4 unpaired electrons in our DFT code, but 2 unpaired electrons in VASP."}}}, "formation_energy_from_the_elements_in_mid_gap": {"about": "The guest comes from its element at 0 K, and any atom that it replaces returns to its own, so no compound limits their chemical potentials. The Fermi level is in the middle of HSE06's gap, and each method has its own lowest charge there. The elements have r²SCAN's structures and magnetic orders in each method, but for weak moments and moves worth under 0.05 eV, and any change that r²SCAN found in a larger supercell is added in each. Unless it's noted otherwise, the r²SCAN and rev-vdW-DF2 values are VASP's, shifted by our DFT code's difference from it on single points in r²SCAN. The HSE06 value comes from the same code and supercells as its levels, with no dispersion forces. The rev-vdW-DF2 value comes from single points in VASP on r²SCAN's structures and spins, at each charge within 0.5 eV of the lowest in r²SCAN. HSE06's and rev-vdW-DF2's formation energies haven't been checked against measurements. The shift of VASP's values is 0.54 eV downwards.", "r²SCAN": {"program": "VASP, shifted towards our DFT code", "charge": 3, "energy_eV": -0.57}, "HSE06": {"no_value": "It isn't settled in this method."}, "rev-vdW-DF2": {"program": "VASP, shifted towards our DFT code", "charge": 3, "energy_eV": 0.18}, "agreement": {"on_the_sign": "they disagree", "spread_eV": 0.75, "spread_as_percent_of_the_mean_size": 200}}, "explaining_quantities": {"about": "These are for the first supercell, and the charges that came out stable, except those whose energy is only an estimate. Each functional relaxes from the last one's structure, and stops once it's predicted to gain under 8 meV more (16 in r²SCAN, after its first step), so distances may be a few hundredths of an Å off its own minimum, or still the last one's. One k-point can split bonds that should be equal, by as much as 6% for a soft centre in a narrow gap, and so a splitting of that size doesn't show a real distortion. A guest's move off its site may be false too. Orbitals are Kohn–Sham ones at the supercell's one k-point, which misses the band edges, and count from that functional's own valence-band top with no correction for the cell's charge, so they aren't transition levels. The nearest atoms needn't all be bonded.", "host_band_edges_on_r²SCAN's_structure_with_the_mean_potentials_aligned": {"r²SCAN": {"valence_band_top_eV": 0.0, "conduction_band_bottom_eV": 2.18}, "HSE06": {"valence_band_top_eV": -0.72, "conduction_band_bottom_eV": 2.58}}, "r²SCAN": {"moments_and_shares": "within VASP's atomic spheres", "by_charge": {"+3": {"no_atom_moved_in_this_functional": true, "nearest_atoms_Å": {"O": [1.86, 1.86, 1.86, 1.86]}, "largest_move_of_a_host_atom_Å": 0.58, "the_cell's_moment_μB": 4, "moment_on_the_guest_μB": 3.46, "highest_filled_orbital": {"eV": -0.42, "percent_on_the_guest": 10}, "lowest_empty_orbital": {"eV": 2.13, "percent_on_the_guest": 73}}, "+2": {"nearest_atoms_Å": {"O": [1.89, 1.89, 1.89, 1.89]}, "largest_move_of_a_host_atom_Å": 0.6, "the_cell's_moment_μB": 3, "moment_on_the_guest_μB": 2.75, "highest_filled_orbital": {"eV": 2.33, "percent_on_the_guest": 72}, "lowest_empty_orbital": {"eV": 2.43, "percent_on_the_guest": 2}}}}, "HSE06": {"moments_and_shares": "Hirshfeld's and Voronoi's, in our DFT code", "by_charge": {"+3": {"is_settled": false, "nearest_atoms_Å": {"O": [1.85, 1.85, 1.85, 1.85]}, "largest_move_of_a_host_atom_Å": 0.62, "the_cell's_moment_μB": 4, "moment_on_the_guest_μB": 3.44, "highest_filled_orbital": {"eV": -0.5, "percent_on_the_guest": 0}, "lowest_empty_orbital": {"eV": 3.65, "percent_on_the_guest": 40}}, "+2": {"is_settled": false, "nearest_atoms_Å": {"O": [1.89, 1.89, 1.89, 1.89]}, "largest_move_of_a_host_atom_Å": 0.62, "the_cell's_moment_μB": 3, "moment_on_the_guest_μB": 2.67, "highest_filled_orbital": {"eV": 2.25, "percent_on_the_guest": 74}, "lowest_empty_orbital": {"eV": 3.66, "percent_on_the_guest": 1}}}}, "DD-RSH-CAM": {"moments_and_shares": "Hirshfeld's and Voronoi's, in our DFT code", "by_charge": {"+3": {"nearest_atoms_Å": {"O": [1.85, 1.85, 1.85, 1.85]}, "largest_move_of_a_host_atom_Å": 0.65, "the_cell's_moment_μB": 4, "moment_on_the_guest_μB": 3.6, "highest_filled_orbital": {"eV": -0.51, "percent_on_the_guest": 0}, "lowest_empty_orbital": {"eV": 4.64, "percent_on_the_guest": 1}}, "+2": {"nearest_atoms_Å": {"O": [1.99, 1.99, 2.0, 2.0]}, "largest_move_of_a_host_atom_Å": 0.62, "the_cell's_moment_μB": 5, "moment_on_the_guest_μB": 4.37, "highest_filled_orbital": {"eV": 1.29, "percent_on_the_guest": 37}, "lowest_empty_orbital": {"eV": 4.64, "percent_on_the_guest": 1}}, "+1": {"nearest_atoms_Å": {"O": [1.98, 1.99, 2.02, 2.03]}, "largest_move_of_a_host_atom_Å": 0.6, "the_cell's_moment_μB": 4, "moment_on_the_guest_μB": 4.34, "highest_filled_orbital": {"eV": 1.83, "percent_on_the_guest": 2}, "lowest_empty_orbital": {"eV": 4.83, "percent_on_the_guest": 0}}}}}, "structure": {"host": {"relaxed_in": "r²SCAN", "relaxed_by": "our DFT code", "cell": {"a": 3.972, "c": 4.113}, "sites": [["Ba", "1a", 0, 0, 0], ["Ti", "1b", 0.5, 0.5, 0.4818], ["O", "1b", 0.5, 0.5, 0.0394], ["O", "2c", 0.5, 0, 0.5223]], "starting_structure": "a measured one from the Crystallography Open Database"}, "defect_in_r²SCAN": {"supercell_vectors_Å": [[-3.972, -7.944, -4.113], [3.972, -7.944, 4.113], [-7.944, 3.972, 4.113]], "the_16_nearest_atoms_from_the_guest_by_charge_Å": {"+3": [["O", 1.86, 0.0, 0.05], ["O", 0.0, 1.86, 0.06], ["O", 0.0, -1.86, 0.02], ["O", -1.86, 0.0, 0.04], ["Ba", 0.0, 0.02, 2.57], ["Ba", -0.03, -0.02, -2.6], ["Ti", 2.05, 2.06, -0.17], ["Ti", 2.06, -2.07, -0.18], ["Ti", -2.07, -2.07, -0.16], ["Ti", -2.08, 2.06, -0.17], ["O", 1.95, 1.96, -1.98], ["O", -1.98, 1.98, -1.99], ["O", -1.98, -1.98, -1.99], ["O", 1.98, -1.98, -2.0], ["O", -1.96, -1.95, 2.14], ["O", 1.97, -1.98, 2.2]], "+2": [["O", 0.0, 1.89, 0.05], ["O", 0.01, -1.89, 0.02], ["O", -1.89, 0.0, 0.04], ["O", 1.89, 0.0, 0.04], ["Ba", 0.02, 0.02, 2.59], ["Ba", -0.03, -0.02, -2.61], ["Ti", 2.03, 2.04, -0.16], ["Ti", 2.04, -2.05, -0.18], ["Ti", -2.05, -2.04, -0.16], ["Ti", -2.05, 2.04, -0.16], ["O", 1.96, 1.96, -1.98], ["O", -1.98, 1.99, -1.99], ["O", -1.98, -1.99, -1.99], ["O", 1.99, -1.98, -2.01], ["O", -1.96, -1.96, 2.16], ["O", 1.99, -1.99, 2.22]]}}}, "notes": {"on all the methods": ["By its imaginary polar vibration the perfect crystal would distort at 0 K, and these numbers are for the undistorted form.", "Charges from +3 to +1 were calculated, in a supercell of 60 atoms whose images lie 9.8 Å apart. There, at one mean-value k-point, away from Γ, VASP relaxed 73 defect structures with PBEsol, and then, with r²SCAN, the best at each charge that the defect held. A relaxation stops, often at its first step in the second functional, once it is predicted to gain under 4 meV more in the first or 8 meV in the second (16 after its first step), and that gain is counted. One that runs out of steps may have up to 50 meV left. The size correction (after Kumagai and Oba) uses a static permittivity taken as 21 to over 200 by axis. In our DFT code's perturbation theory with r²SCAN a polar vibration is imaginary, at 130i cm⁻¹, so the crystal has no static permittivity of its own, and that vibration is taken as real and very soft. Of the structures in PBEsol, 48 began from random places, at charges of +3 and +2. An earlier best structure at each such charge was also relaxed further in PBEsol, towards a tolerance of 0.2 meV. Where PBEsol left other forms near the best there, the lowest few were relaxed in r²SCAN too. That stage found no clearly lower state that is counted.", "Only its likeliest places and some random ones were calculated, so a lower one may have been missed.", "A guest that takes a host atom's site, and leaves that atom between the others, can count as this defect too, but the search often misses such forms. The values aren't compared with those of the two as separate defects, which may cost less.", "Only the nearest neighbours are listed, so longer bonds may be left out.", "Every value leaves out spin–orbit coupling, which in r²SCAN hardly changes the host's gap.", "The host was relaxed with its symmetry kept. On a coarser k-mesh that both codes took, VASP's gap with the supercell's PAW files differs from our DFT code's in HSE06 by −0.095 eV (−2.9%), and in DD-RSH-CAM by −0.104 eV (−2.4%). The conduction-band bottom is set by our DFT code's gap, so depths below it from VASP's cells would change by as much against VASP's own.", "DD-RSH-CAM's share of exact exchange comes from the electronic permittivity in r²SCAN, and wasn't made self-consistent. Fitted to the screening in the random-phase approximation on r²SCAN's bands, its inverse range is 1.45 Å⁻¹.", "The search can still miss a lower structure. In 91 settled defects of a random sample, twelve further random starting structures at each charge that they held lowered the least energy at some Fermi level by over 0.1 eV in 11, in r²SCAN's first supercell. The median of those falls was 0.4 eV (17% of the gap), and the largest 1.9 eV. Counting unstable charges too, 27 of 424 states fell by over 0.1 eV. This record's search had one more round than was tested there, and how often that still misses a structure wasn't measured.", "To scale any error here, 0.1 eV is 3% of this crystal's gap in HSE06. The tests and other runs of ours that the methods' notes cite mostly used earlier builds of the programs."], "on r²SCAN": ["Aligned by the mean electrostatic potential, HSE06's valence-band top lies 0.73 eV below r²SCAN's, and its conduction-band bottom 0.40 eV above r²SCAN's, whose gap is 2.18 eV with the supercell's settings. Unless it is said below, a deep level stays put while those edges move, so its depth changes by that edge's shift.", "With r²SCAN, VASP also relaxed the states that are stable or nearly so in a larger supercell, of 130 atoms whose images lie 12.6 Å apart, and corrected them likewise. That changed their energies by −0.08 eV at +3 and −0.07 eV at +2. The results include those changes, while the structures and the relaxation that follows a capture are the first cell's. Any other charge takes the change of the nearest one that was repeated. Counting from the valence-band top, the first cell alone gave (+3/+2) at 2.76 eV; (+2/+1) not settled; (+1/0) not settled.", "The level (+2/+1) isn't given: a further electron may well be held like the one before it, but this method can't show how deeply. It isn't known whether the defect can turn negative.", "At a charge of +3, with four unpaired electrons and 90% of the atoms' spin on one Mn, it has 4 O at 1.86 Å. At a charge of +2, with three unpaired electrons and 91% of the atoms' spin on one Mn, it has 4 O at 1.89 Å.", "At a charge of +2 the defect can capture a hole from the valence-band top, which frees 2.76 eV. The atoms then move, by 0.8 amu^½ Å in mass-weighted distance, and give 0.43 eV to phonons, so the emission peaks at 2.33 eV. Of that relaxation, 0.23 eV is the correction for the cell's size, mostly for the ions' polarisation beyond it. The motion and its forces are only those within the cell. By the forces that set off that motion, the phonons' mean energy is 72 meV, and so the Huang–Rhys factor is 6.0. That makes the band 0.41 eV wide at half its height in the cold, and 0.44 eV at 300 K. The two states' parabolas cross 3.1 eV up, which is the classical barrier to capture without light. Any error in HSE06's gap passes into these energies. Stiff modes rule the phonons' mean energy, so the Huang–Rhys factor is a lower bound. This isn't the light of a transition within Mn's own d or f shells, which wasn't calculated. The hole is taken from its band's edge, though by this method it first traps itself in this crystal, by perhaps 0.20 eV, which would lower the zero-phonon line by as much. In our tests of an earlier version of this method in GaN, emission peaks were 0.15 to 0.9 eV too low, or 4 to 26% of its gap.", "Where Mn has a partly filled d or f shell, its levels are less sure, since r²SCAN misplaces such a shell.", "These further numbers aren't settled. By r²SCAN's own states, at +3, +2 and +1, (+2/+1) lies 1.70 eV inside the conduction band.", "Whether a charge more negative than +1 is stable isn't known, since that turns on an energy that this method can't give.", "These numbers aren't settled, and are only for information. With the Fermi level at the valence-band top, the formation energy came out at 0.53 eV or less at a charge of +1 and 3.84 eV or less at 0. A bound isn't a run's energy, but that of the next charge with a weakly bound carrier added.", "With the Fermi level less than 1.84 eV above the valence-band top its energy is below zero, so it would form until it had pushed the Fermi level back.", "In such a compound of Ti, HSE06's gap may be too wide as well as too narrow, and the levels' depths err with it. The edges' error also passes into the formation energies of charged states, and of those with a shallow or localised carrier.", "The chemical potentials rest on energies at 0 K in r²SCAN, by our DFT code, of the elements, the host and any competing phases, each relaxed within its symmetry and searched for lower magnetic states in small cells. Those phases were picked from lists of known and predicted crystals by earlier calculations and learned potentials' estimates, so one may have been missed. Unmeasured cells that seem to be only the host with a little of the guest weren't counted."], "on HSE06": ["Our DFT code then relaxed the perfect cell and six of the defect's structures in HSE06, on the same lattice. The perfect cell's atoms moved by up to 0.03 Å, which gained 0.16 eV, and the defect's structures were given the same moves beforehand. The valence-band top and the gap of 3.35 eV are HSE06's by our DFT code for the crystal's own cell, whose atoms were relaxed likewise, but on a k-mesh and with its symmetry kept. That widened the gap by 0.04 eV.", "At each structure's end our DFT code searched for a lower electronic state, with the net spin free. The atoms were held in that search, so it can miss a state that is lower only once they have moved. At a charge of +1 the state that counts is that search's, with two unpaired electrons, and lies 1.78 eV below the state with no net spin from which the search began, which is part of its gain on relaxing.", "At a charge of +2 the defect was also relaxed from the structure and spin that it has in DD-RSH-CAM, which gave no clearly lower state that it holds tightly. At a charge of +1 the defect was also relaxed from the structure and spin that it has in DD-RSH-CAM, which gave no clearly lower state that it holds tightly.", "With r²SCAN, VASP also relaxed the states that are stable or nearly so in a larger supercell, of 130 atoms whose images lie 12.6 Å apart, and corrected them likewise. That changed their energies by −0.08 eV at +3 and −0.07 eV at +2. HSE06 wasn't run in that cell, and its energies at those charges are given the same changes. Any other charge takes the change of the nearest one that was repeated.", "As the Fermi level rises through the gap, the defect's charge seems to go from +3 to +2, then +1, then 0. (+3/+2) lies 2.78 eV above the valence-band top and 0.57 eV below the conduction-band bottom. (+2/+1) isn't settled: at a charge of +1, a further electron may well be held like the one before it, but this method can't show by how much. (+1/0) isn't settled: at a charge of +1, a further electron may well be held like the one before it, but this method can't show by how much. It isn't known whether the defect can turn negative.", "Counting from the valence-band top, the study from r²SCAN's energies, in HSE06's gap of 3.31 eV on r²SCAN's structure, has (+3/+2) at 2.76 eV; (+2/+1) not settled; (+1/0) not settled. Not all of that study's levels are settled.", "At a charge of +3, with four unpaired electrons and 86% of the atoms' spin on one Mn, it has 4 O at 1.85 Å. At a charge of +2, with three unpaired electrons and 88% of the atoms' spin on one Mn, it has 4 O at 1.89 Å.", "The defect's own relaxation in HSE06 gained 0.04 eV at +3, 0.03 eV at +2 and 2.12 eV at +1.", "At a charge of +2 the defect can capture a hole from the valence-band top, which frees 2.78 eV. The atoms then move, by 0.9 amu^½ Å in mass-weighted distance, and give 0.54 eV to phonons, so the emission peaks at 2.24 eV. Of that relaxation, 0.26 eV is the correction for the cell's size, mostly for the ions' polarisation beyond it. The motion and its forces are only those within the cell. By the forces that set off that motion, the phonons' mean energy is 74 meV, and so the Huang–Rhys factor is 7.3. That makes the band 0.47 eV wide at half its height in the cold, and 0.50 eV at 300 K. The two states' parabolas cross 2.3 eV up, which is the classical barrier to capture without light. Any error in HSE06's gap passes into these energies. Stiff modes rule the phonons' mean energy, so the Huang–Rhys factor is a lower bound. This isn't the light of a transition within Mn's own d or f shells, which wasn't calculated. This hybrid's light, as it's calculated here, wasn't checked against measurement.", "Where Mn has a partly filled d or f shell, its levels are less sure, since its starting structures and spins come from semilocal functionals, and a hybrid too can misplace such a shell.", "These further numbers aren't settled. By HSE06's own states, at +3, +2 and +1, (+2/+1) lies 0.04 eV inside the conduction band.", "In such a compound of Ti, HSE06's gap may be too wide as well as too narrow, and the levels' depths err with it."], "on DD-RSH-CAM": ["In DD-RSH-CAM the two codes differ on the level (+3/+2) by 0.54 eV, or 13% of the gap.", "Our DFT code then relaxed the perfect cell and six of the defect's structures in DD-RSH-CAM, on the same lattice. The perfect cell's atoms moved by up to 0.04 Å, which gained 0.24 eV, and the defect's structures were given the same moves beforehand. The valence-band top and the gap of 4.31 eV are DD-RSH-CAM's by our DFT code for the crystal's own cell, whose atoms were relaxed likewise, but on a k-mesh and with its symmetry kept. That widened the gap by 0.05 eV. DD-RSH-CAM's share of exact exchange falls from 100% at short range to 18% at long range, which is the inverse of the crystal's electronic permittivity, and is half way between at 0.3 Å. Where a band edge is made of d levels whose shell isn't full, DD-RSH-CAM's gap can be far too wide: by 1 to 3 eV in the monoxides from MnO to NiO (Liu et al., 2020, J. Phys.: Condens. Matter 32, 015502). In our tests it is 0.7 eV too wide in TiO₂, whose shell is empty, and in LiCoO₂, whose cobalt has no moment, it is 6.5 eV where HSE06 gives 4.2.", "At each structure's end our DFT code searched for a lower electronic state, with the net spin free. The atoms were held in that search, so it can miss a state that is lower only once they have moved. At a charge of +2 the state that counts is that search's, with five unpaired electrons, and lies 0.59 eV below the state with three unpaired electrons from which the search began, which is part of its gain on relaxing. At a charge of +1 the state that counts is that search's, with four unpaired electrons, and lies 3.46 eV below the state with no net spin from which the search began, which is part of its gain on relaxing.", "At a charge of +2 the defect was also relaxed from the structure and spin that it has in HSE06, which gave no clearly lower state that it holds tightly. At a charge of +1 the defect was also relaxed from the structure and spin that it has in HSE06, which gave no clearly lower state that it holds tightly.", "With r²SCAN, VASP also relaxed the states that are stable or nearly so in a larger supercell, of 130 atoms whose images lie 12.6 Å apart, and corrected them likewise. That changed their energies by −0.08 eV at +3 and −0.07 eV at +2. DD-RSH-CAM wasn't run in that cell, and its energies at those charges are given the same changes. Any other charge takes the change of the nearest one that was repeated.", "As the Fermi level rises through the gap, the defect's charge goes from +3 to +2, then +1, then 0. (+3/+2) lies 3.13 eV above the valence-band top and 1.18 eV below the conduction-band bottom. (+2/+1) lies 3.66 eV above the valence-band top and 0.66 eV below the conduction-band bottom. (+1/0) isn't settled: at a charge of 0, a further electron may well be held like the one before it, but this method can't show by how much. It isn't known whether the defect can turn negative.", "Counting from the valence-band top, the study from r²SCAN's energies, in HSE06's gap of 3.3 eV, has (+3/+2) at 2.76 eV; (+2/+1) not settled; (+1/0) not settled. That puts (+3/+2) 0.55 eV below HSE06's conduction-band bottom. Not all of that study's levels are settled.", "At a charge of +3, with four unpaired electrons and 90% of the atoms' spin on one Mn, it has 4 O at 1.85 Å. At a charge of +2, with five unpaired electrons and 87% of the atoms' spin on one Mn, it has 4 O at 1.99 Å. At a charge of +1, with four unpaired electrons and 76% of the atoms' spin on one Mn, it has 4 O at 1.98 to 2.03 Å.", "The defect's own relaxation in DD-RSH-CAM gained 0.08 eV at +3, 0.64 eV at +2 and 3.84 eV at +1.", "At a charge of +2 the defect can capture a hole from the valence-band top, which frees 3.13 eV. The atoms then move, by 1.5 amu^½ Å in mass-weighted distance, and give 1.48 eV to phonons, so the emission peaks at 1.65 eV. Of that relaxation, 0.34 eV is the correction for the cell's size, mostly for the ions' polarisation beyond it. The motion and its forces are only those within the cell. By the forces that set off that motion, the phonons' mean energy is 68 meV, and so the Huang–Rhys factor is 22. That makes the band 0.75 eV wide at half its height in the cold, and 0.80 eV at 300 K. The two states' parabolas cross 0.46 eV up, which is the classical barrier to capture without light. Any error in DD-RSH-CAM's gap passes into these energies. Stiff modes rule the phonons' mean energy, so the Huang–Rhys factor is a lower bound. This isn't the light of a transition within Mn's own d or f shells, which wasn't calculated. This hybrid's light, as it's calculated here, wasn't checked against measurement.", "Where Mn has a partly filled d or f shell, its levels are less sure, since its starting structures and spins come from semilocal functionals, and a hybrid too can misplace such a shell."]}, "run_times": ["HSE06 single point, with a search for lower states, in our DFT code (60 atoms): 20 s on one H200.", "HSE06 relaxation, with a search for lower states, in our DFT code (60 atoms): 17 s on one H200.", "HSE06 band edges of the host in our DFT code (5 atoms): 8 s on 16 vCPUs (AMD EPYC).", "HSE06 relaxation of the host's own cell in our DFT code (5 atoms): 14 s on 8 vCPUs (AMD EPYC).", "HSE06 band edges of the host in our DFT code (5 atoms): 40 s on 8 vCPUs (Intel Xeon).", "HSE06 relaxation, with a search for lower states, in our DFT code, 6 runs (61 atoms): 784 to 2,529 s each on 8 vCPUs (AMD EPYC, Intel Xeon).", "DD-RSH-CAM single point, with a search for lower states, in our DFT code (60 atoms): 43 s on one H200.", "DD-RSH-CAM relaxation, with a search for lower states, in our DFT code (60 atoms): 17 s on one H200.", "DD-RSH-CAM band edges of the host in our DFT code (5 atoms): 9 s on 16 vCPUs (AMD EPYC).", "DD-RSH-CAM relaxation of the host's own cell in our DFT code (5 atoms): 21 s on 8 vCPUs (AMD EPYC).", "DD-RSH-CAM band edges of the host in our DFT code (5 atoms): 21 s on 8 vCPUs (AMD EPYC).", "DD-RSH-CAM relaxation, with a search for lower states, in our DFT code, 6 runs (61 atoms): 1,419 to 5,890 s each on 8 vCPUs (AMD EPYC, Intel Xeon).", "HSE06 single point, with a search for lower states, in our DFT code (61 atoms): 249 s on 8 vCPUs (AMD EPYC).", "DD-RSH-CAM single point, with a search for lower states, in our DFT code (61 atoms): 496 s on 8 vCPUs (AMD EPYC).", "HSE06 single point of a reference in our DFT code (29 atoms): 1,838 s on 8 vCPUs (AMD EPYC).", "r²SCAN single point, with a search for lower states, in our DFT code, 3 runs (60 to 61 atoms): 31 to 103 s each on 8 vCPUs (AMD EPYC, Intel Xeon).", "r²SCAN single point of a reference in our DFT code (29 atoms): 104 s on 8 vCPUs (AMD EPYC)."]}